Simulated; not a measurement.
{"formula": "Li2S", "space_group": "Fm-3m", "property": "relaxed structure and ground state", "method": {"name": "HSEsol", "program": "dft", "in_general": "The crystal is relaxed with density functional theory in a plane-wave PAW code, using HSEsol, a hybrid of PBEsol with a quarter of exact exchange at short range, with spin. DFT starts from a learned potential's guess (PET-MAD or PET-OMat) where that lies near the starting structure, and from the starting structure too where the guess goes far. A few collinear magnetic orders are tried wherever a moment survives, and the relaxation keeps the starting symmetry unless such an order lowers it. All this is at 0 K, for perfectly ordered crystals, without zero-point energy, spin–orbit coupling, a Hubbard U or long-range dispersion forces. Here r²SCAN relaxes each crystal first and searches its magnetic orders. HSEsol then relaxes it again on a coarser k-mesh, and its energy is corrected to the usual mesh by the change that r²SCAN shows between the two. In HSE06, where we tested it, that leaves an error of about 2 meV per atom in an insulator, and up to 20 in a metal. Where both functionals give a crystal no moments and a gap of over 0.15 eV, and r²SCAN shows that the coarser mesh displaces its structure, that is corrected in the same way.", "caveats": ["HSEsol keeps HSE06's screening length, which HSE06's authors chose partly by its agreement with 13 solids' measured band gaps, and this crystal may have been among them."]}, "values": {"volume_Å3_per_atom": 14.96, "density_g_per_cm3": 1.7, "formation_energy_eV_per_atom": -1.469, "band_gap_eV": 4.18, "least_direct_gap_eV": 5.35, "magnetic_order": "none"}, "structure": {"cell": {"a": 5.641}, "sites": [["Li", "8c", 0.25, 0.25, 0.25], ["S", "4a", 0, 0, 0]], "relaxed_in": "HSEsol", "starting_structure": "a measured one from the Crystallography Open Database", "before_relaxation": {"space_group": "Fm-3m", "cell": {"a": 5.723}, "sites": [["Li", "8c", 0.25, 0.25, 0.25], ["S", "4a", 0, 0, 0]]}}, "measured": ["Measured at an unlisted temperature: a = 5.723 Å (Solid State Ionics, Proc. Symp. A2 Int. Conf. Adv. Mater. 1991, 325, 1992; COD 1539542). The relaxed volume is 4.2% smaller."], "notes_on_the_results": {"notes": ["Relaxed Li₂S: space group Fm-3m, 3 atoms in the primitive cell, 14.96 Å³ per atom, 1.70 g/cm³", "Neighbours: Li has 4 S at 2.44 Å [LiS₄ tetrahedron]. S has 8 Li at 2.44 Å [SLi₈ cube]. The shortest Li–Li distance is 2.82 Å.", "Formation energy: −1.469 eV per atom, from bcc Li (space group Im-3m) and orthorhombic S₈ (space group Fddd).", "Magnetism: no moments.", "r²SCAN had relaxed the crystal to 15.35 Å³ per atom.", "Band gap (HSEsol): 4.18 eV, indirect, from Γ to X. The least direct gap is 5.35 eV, at Γ. On this structure r²SCAN's gap is 3.86 eV, and its least direct gap is 5.10 eV."]}, "run_times": {"this_calculation": ["r²SCAN single point, 4 runs (3 atoms): from 3 s (9×9×9 k-mesh) to 4 s (4×4×4 k-mesh) on 4 vCPUs (Intel Xeon), summing to 15 s.", "r²SCAN relaxation (3 atoms, 6×6×6 k-mesh, 4 steps): 3 s on 4 vCPUs (Intel Xeon).", "HSEsol relaxation (3 atoms, 4×4×4 k-mesh, 4 steps): 4 s on 16 vCPUs (AMD EPYC).", "r²SCAN single point with band energies, 3 runs (3 atoms, 6×6×6 k-mesh): from 3 s (bands at 68 k-points) to 4 s (bands at 6 k-points) on 4 vCPUs (Intel Xeon), summing to 10 s.", "HSEsol single point with band energies (3 atoms, 5×5×5 k-mesh, bands at 2 k-points): 12 s on 16 vCPUs (AMD EPYC).", "Together these used 6.1 vCPU-minutes."]}}